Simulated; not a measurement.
{"formula": "RhF3", "space_group": "Fd-3m", "property": "orbital make-up of the electronic states", "method": {"name": "r²SCAN, with Löwdin's projections of the states", "program": "our DFT code", "known_error": "In our tests on 61 crystals, our DFT code and VASP agreed within 0.05 eV on a centre and 1 point on a share nine times in ten, but another choice of orbitals often changes a share by 10 to 60% of itself, and typically moves a centre by 0.1 eV, or by 0.3 for an early metal's d and 0.7 for a metal's p."}, "notes": ["Our DFT code projects the states on free atoms' orbitals, made orthogonal by Löwdin's method, and our own script averages over energy, so counts and shares are approximate.", "A shell's centre is the mean energy of the middle 80% of its filled states, over all its element's atoms, and its marks are the means around their 10% and 90% points. Its count includes its share of the bonds, so a formally empty shell has one too.", "What a shell has below the lowest energy that is counted, as in the 2s bands of N, O and F, is left out, so its count can be short.", "Energies are from the valence-band top, and states are counted down to −12 eV. A shell may have gaps between its marks, so its centre is a mean and needn't be a level. Weight in a distant band can pull a mark far out, and the centre too.", "The shares of the highest filled and the lowest empty state are means over any states that are degenerate with them. Those within 0.3 eV can differ, since a flatter band nearby can outweigh that state.", "The rest of the states lies in shells that aren't named, such as most elements' outer s, or in no orbital, as between the atoms. Most metals' empty p shells aren't projected on, so their neighbours' counts and shares take in part of that weight.", "The remaining notes are on the crystal's structure and ground state.", "In our tests on compounds of Rh, Ir, Pd, Pt or Au with oxygen or a halogen, the gap in r²SCAN was typically 30 to 50% narrower than HSE06's, which may itself be too wide."], "values": {"filled_shells": {"Rh 4d": {"electrons_per_atom": 7.0, "centre_eV": -2.3, "lower_mark_eV": -6.9, "upper_mark_eV": -0.3}, "F 2p": {"electrons_per_atom": 5.5, "centre_eV": -4.99, "lower_mark_eV": -7.1, "upper_mark_eV": -2.7}}, "shares_within_0.3_eV_of_the_valence_band_top_percent": {"Rh 4d": 70, "F 2p": 29, "the rest": 2}, "shares_within_0.3_eV_of_the_conduction_band_bottom_percent": {"Rh 4d": 72, "F 2p": 22, "the rest": 6}, "shares_of_the_highest_filled_state_percent": {"Rh 4d": 68, "F 2p": 30, "the rest": 2}, "shares_of_the_lowest_empty_state_percent": {"Rh 4d": 73, "F 2p": 21, "the rest": 6}}, "structure": {"origin_choice": 2, "cell": {"a": 10.27}, "sites": [["Rh", "16c", 0, 0, 0], ["F", "48f", 0.3261, 0.125, 0.125]], "relaxed_in": "r²SCAN", "starting_structure": "a calculated one from the Open Quantum Materials Database"}, "ground_state": {"method": "r²SCAN", "program": "our DFT code", "energy_above_hull_meV_per_atom": 31, "magnetic_order": "none"}, "notes_on_the_results": {"notes": ["The remaining notes are on the crystal's structure and ground state.", "The crystal lies 31 meV per atom above another structure of this formula, a measured one (COD 2310599) in space group R-3c."]}, "run_times": {"this_property": ["Our DFT code, r²SCAN single point with density of states (16 atoms, 5×5×5 k-mesh, 10×10×10 k-mesh for the density of states): 8 s on 16 vCPUs (AMD EPYC)."]}}